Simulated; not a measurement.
{"formula": "Ag2CuMnO4", "space_group": "P2/m", "property": "band gap and magnetic moments under pressure", "method": {"name": "r²SCAN+U (U = 1.7 eV on Mn), from cells of slightly less and more volume with the shape and atoms relaxed, at 0 K", "program": "dft", "known_error": "In our tests of r²SCAN on nine mostly stiff crystals without moments, the gap's dE/d ln V was on average 1.0 eV from the measured one and its dE/dP 7 meV per GPa, though a soft crystal's error per GPa can be many times that, and those tests say nothing of a magnet's slopes."}, "notes": ["The remaining notes are on the crystal's structure and ground state.", "r²SCAN binds monovalent Cu in oxides too weakly against divalent Cu and the metal, by about 0.1 eV for each Cu atom in our test against measurement. So it makes Cu₂O unstable against CuO and Cu, though the real one is stable.", "r²SCAN+U can choose the wrong magnetic order, or give one to a crystal that really has none."], "caution": "Some of these results are doubtful; see the notes after them.", "values": {"gap_slope_with_pressure_meV_per_GPa": -7.4, "gap_slope_with_log_volume_eV": 0.93, "least_direct_gap_slope_with_log_volume_eV": -0.22, "log_moment_slope_with_log_volume": 0.55, "hydrostatic_bulk_modulus_GPa": 125}, "structure": {"cell": {"a": 5.434, "b": 2.9, "c": 6.46, "beta": 109.58}, "sites": [["Ag", "1a", 0, 0, 0], ["Ag", "1e", 0.5, 0.5, 0], ["Cu", "1f", 0, 0.5, 0.5], ["Mn", "1g", 0.5, 0, 0.5], ["O", "2m", 0.1261, 0, 0.353], ["O", "2n", 0.4552, 0.5, 0.6742]], "relaxed_in": "r²SCAN+U (U = 1.7 eV on Mn)", "starting_structure": "a calculated one from the Materials Project"}, "ground_state": {"method": "r²SCAN+U", "program": "dft", "energy_above_hull_meV_per_atom": 5, "band_gap_eV": 0.37, "magnetic_order": "antiferromagnetic", "kind_of_order_is_decided_in_this_method": false}, "notes_on_the_results": {"notes": ["With 1% less and more volume (steps of 0.01 in ln V), and the shape and atoms relaxed, in the same magnetic order, the pressure changes by +1.27 and −1.22 GPa, which is a bulk modulus of 125 GPa. Each 1% of volume changes a by 0.50%, b by 0.29% and c by −0.01%, and the angles too.", "The r²SCAN+U gap changes by −9 meV when squeezed and by +9 meV when stretched, so dE/d ln V is 0.93 eV and dE/dP is −7.4 meV per GPa.", "The least direct gap changes by +2 meV when squeezed and by −2 meV when stretched, so its dE/d ln V is −0.22 eV and its dE/dP is 1.7 meV per GPa.", "The integral of the spin density's size, which is 0.55 μB per atom, changes by −0.55% when squeezed and by +0.56% when stretched, so d ln m/d ln V is 0.55.", "A slope of under 1 eV in the volume is within the method's error, so even its sign is unsure.", "The remaining notes are on the crystal's structure and ground state.", "The crystal lies 5 meV per atom above another structure of this formula, one from our own calculations in space group C2/m.", "The magnetic order is undecided, since the lowest states are too close to rank with confidence.", "The gap depends on the order: in r²SCAN+U and on the same k-points, another state, with a net moment of 2.0 μB per formula unit, has no gap.", "The crystal has moments on Cu, which has no U, and in our tests on such compounds the gap in r²SCAN+U was typically a third of HSE06's."]}, "run_times": {"this_property": ["r²SCAN+U relaxation in a fixed cell, 9 runs (16 atoms, 192 k-points, spin-polarised): from 25 s (2 steps) to 52 s (4 steps) on 16 vCPUs (AMD EPYC), summing to 5.1 min.", "r²SCAN+U single point with band energies, 3 runs (16 atoms, 192 k-points, bands at 44 k-points, spin-polarised): 17 to 23 s each on 16 vCPUs (AMD EPYC), summing to 59 s.", "Together these used 98 vCPU-minutes."]}}